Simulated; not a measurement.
{"formula": "KY3F10", "space_group": "Fm-3m", "property": "point defect", "of": {"defect": "Y vacancy"}, "method": {"name": "r²SCAN supercell at one k-point, searched from several starting structures in PBEsol, corrected for its size, and set against HSE06's band edges", "program": "VASP 6.6.1, with our DFT code for the band edges and the permittivity, and pydefect 0.10.1 for the correction"}, "notes": ["Only the nearest neighbours are listed, so longer bonds may be left out.", "The remaining notes are on the crystal's structure and ground state.", "The gap of a halide in r²SCAN is typically 25 to 35% too narrow, by our tests."], "caution": "Some of these results are doubtful; see the notes after them.", "structure": {"cell": {"a": 11.54}, "sites": [["K", "8c", 0.25, 0.25, 0.25], ["Y", "24e", 0.2599, 0, 0], ["F", "32f", 0.3879, 0.3879, 0.3879], ["F", "48h", 0, 0.1659, 0.1659]], "relaxed_in": "r²SCAN", "starting_structure": "a measured one from the Crystallography Open Database"}, "values": {"stable_charges": null, "transition_levels": null, "formation_energy_with_fermi_level_at_valence_band_top_eV": null, "formation_energy_with_fermi_level_in_mid_gap_eV": null}, "ground_state": {"method": "r²SCAN", "program": "our DFT code", "energy_above_hull_meV_per_atom": 0, "magnetic_order": "none"}, "notes_on_the_results": {"notes": ["Charges from +3 to −3 were calculated, in a supercell of 112 atoms whose images lie 11.5 Å apart. There, at one mean-value k-point, away from Γ, VASP relaxed 48 defect structures with PBEsol, and then, with r²SCAN, the best at each charge that the defect held. A relaxation stops, often at its first step in the second functional, once it is predicted to gain under 4 meV more in the first or 8 meV in the second, and that gain is counted. One that runs out of steps may have up to 50 meV left. The size correction (after Kumagai and Oba) uses a static permittivity of 9.4.", "The band edges are HSE06's, by our DFT code, 9.2 eV apart. Aligned by the mean electrostatic potential, HSE06's valence-band top lies 1.06 eV below r²SCAN's, and its conduction-band bottom 0.46 eV above r²SCAN's, whose gap is 7.64 eV with the supercell's settings. Unless it is said below, a deep level stays put while those edges move, so its depth changes by that edge's shift.", "The defect's levels aren't settled, since at a charge of +3, +1, 0 and −1 a run didn't finish or didn't settle.", "The study goes on without counting those runs of the defect, so none of the numbers below is settled. That leaves no calculated state at a charge of +3, though one there may be stable. It may lie far lower, so any formation energy below may be far too high, and any charge beyond those that were calculated is a guess. As the Fermi level rises through the gap, the defect's charge goes from +1 to 0, then −2, then −3. (+1/0) lies 1.24 eV above the valence-band top and 7.92 eV below the conduction-band bottom. (0/−2) isn't settled: it comes out 1.84 eV above the valence-band top and 7.33 eV below the conduction-band bottom, but would move towards the trapped hole's level by as much as that one is too deep, divided by its change of charge. The crossing (0/−3) doesn't depend on that, and lies 2.61 eV above the valence-band top. (−2/−3) lies 4.15 eV above the valence-band top and 5.02 eV below the conduction-band bottom: its hole traps itself on a single F (one with 2 K and 1 Y neighbours). That comes from the closed shell's own orbital, counted from the band edge, which avoids the self-interaction that spreads such a carrier. This level moves with that edge, so HSE06's shift is no part of its depth.", "At a charge of −3, its 8 nearest F (at first 2.20 to 2.35 Å away) move about 0.25 Å outwards. At a charge of 0, with one unpaired electron and 93% of the atoms' spin on two F, one F atom nearby moves 1.9 Å, and then has 2 F at 1.73 Å. At a charge of +1, one F atom nearby moves 1.1 Å towards the site, and then has 1 F at 1.45 Å, while 5 other F atoms move 0.7 to 1.0 Å, and 4 atoms have between them formed 2 F–F bonds of 1.44 Å. At a charge of −2 the defect has the trapped hole. 90% of its orbital is on one F, with 6% on another F nearby. The first F's bond to Y, of 2.05 Å, lengthens by 0.50 Å, and its 2 bonds to K, of 2.71 Å, lengthen by between 0.21 and 0.36 Å. The F moves 0.38 Å relative to those neighbours.", "Formation energy, not settled: −0.46 eV with the Fermi level in mid-gap (4.22 eV at the valence-band top and −14.20 eV at the conduction-band bottom), under the conditions of growth that favour the defect most, with a chemical potential, counted from the element at 0 K, of −14.70 eV for Y, in equilibrium with F₂ gas at 1000 K and 1 bar and solid KY₂F₇ from the Materials Project. Under the conditions that favour it least, it costs 14.70 eV more. Where the energy is below zero, the defect would form until it had moved the Fermi level.", "At a charge of −2 the defect can capture an electron from the conduction-band bottom, which frees 5.02 eV. Its luminescence isn't settled, since its levels aren't, so these numbers are only for information. The atoms then move, by 4.7 amu^½ Å in mass-weighted distance, and give 2.35 eV to phonons, so the emission peaks at 2.66 eV. Of that relaxation, 0.53 eV is the correction for the cell's size, mostly for the ions' polarisation beyond it. The motion and its forces are only those within the cell. By the forces that set off that motion, the phonons' mean energy is 37 meV, and so the Huang–Rhys factor is 64. That makes the band 0.69 eV wide at half its height in the cold, and 0.89 eV at 300 K. The two states' parabolas cross 0.75 eV up, which is the classical barrier to capture without light. Any error in HSE06's gap passes into these energies.", "At a charge of +3, +1, 0 and −1 at least one starting structure didn't settle, or rearranged the whole cell, and is left out. At a charge of −1 or above, the vacancy's holes can bond the anions around it in many ways. So further starting structures brought those anions together, or moved one towards the empty site. The most promising new structures, if any, were also relaxed in r²SCAN, and count where it finds them clearly lower. A still lower one isn't ruled out.", "These further numbers aren't settled. A state at a charge of +2 isn't counted, since this method can't put a further, loosely held hole on the same footing as the trapped first one. If it is counted, then by r²SCAN's own states, at +2, +1, 0, −1, −2 and −3, without the trapped one, (+2/0) lies 1.27 eV above the valence-band top."], "on_the_method": {"known_error": "This sort of defect wasn't checked systematically, but donors' levels deeper than 0.1 eV were 0.4 eV from measured ones on average, and anion vacancies' 0.6 eV; formation energies were 0.5 eV off for Schottky and Frenkel pairs, nearly all in halides, and a like calculation of neutral oxygen vacancies was 0.8 eV off."}}, "run_times": {"this_property": ["Our DFT code, r²SCAN single point (28 atoms, 3×3×3 k-mesh): 7 s on 4 vCPUs (AMD EPYC).", "Our DFT code, HSE06 single point (28 atoms, 16 k-points): 31 s on 16 vCPUs (AMD EPYC).", "Our DFT code, r²SCAN single point with band energies (28 atoms, 4×4×4 k-mesh, bands at 4 k-points): 10 s on 4 vCPUs (AMD EPYC).", "Our DFT code, r²SCAN DFPT Γ-point phonons, permittivity and Born charges with their ground state (28 atoms, 3×3×3 k-mesh, further k-points of its own for the field's response): 38 s on 16 vCPUs (AMD EPYC).", "pydefect, finite-size charge corrections, 50 runs: 2 to 4 s each on 4 vCPUs, summing to 2.1 min.", "Its runs, timed or not, include those on the perfect crystal, and any on an element, but not those behind its hull of competing phases."]}}